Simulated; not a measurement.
{"formula": "CeB2O4Cl", "space_group": "P-1", "property": "a calculation that gave no result", "of": {"calculation": "the phonons' Boltzmann equation", "settings": {"functional": "r2SCAN+U", "temperature": 300, "grain": 100}}, "method": {"name": "the phonons' Boltzmann equation, for the crystal as relaxed in r²SCAN+U (U = 1 eV on Ce)", "program": "dft"}, "notes": ["The remaining notes are on the crystal's structure and ground state.", "In our tests on UO₂, CeO₂ and CeF₃, the gap in r²SCAN+U was about 1 to 3 eV too narrow (against the measured gaps in Chen and Kaltsoyannis, J. Phys. Chem. C 126, 11426, 2022; Lukens et al., Chemical Science, 2023; and Itoh et al., Journal of Luminescence, 2009).", "r²SCAN+U can choose the wrong magnetic order, or give one to a crystal that really has none."], "caution": "The crystal's structure or ground state is in some doubt; see the notes after the results.", "structure": {"cell": {"a": 4.221, "b": 6.601, "c": 8.135, "alpha": 82.23, "beta": 89.12, "gamma": 72.21}, "sites": [["Ce", "2i", 0.2067, 0.0366, 0.2205], ["B", "2i", 0.1691, 0.348, 0.8529], ["B", "2i", 0.4336, 0.4396, 0.1932], ["O", "2i", 0.0956, 0.466, 0.1766], ["O", "2i", 0.1621, 0.1528, 0.9211], ["O", "2i", 0.3689, 0.7615, 0.792], ["O", "2i", 0.4815, 0.3722, 0.8185], ["Cl", "2i", 0.1471, 0.2013, 0.5436]], "relaxed_in": "r²SCAN+U (U = 1 eV on Ce)", "starting_structure": "a measured one from the Crystallography Open Database"}, "ground_state": {"method": "r²SCAN+U", "program": "dft", "energy_above_hull_meV_per_atom": 0, "magnetic_order": "ferromagnetic", "kind_of_order_is_decided_in_this_method": false}, "notes_on_the_results": {"notes": ["The conductivity isn't settled, since in 9 of the 71 pairs of displaced supercells the electrons settled with other magnetic moments than the crystal's at rest.", "The remaining notes are on the crystal's structure and ground state.", "The magnetic order is undecided, since the lowest states are too close to rank with confidence.", "The gap depends on the order: in r²SCAN+U and on the same k-points, another state, with opposed spins and no net moment, has a gap that is 0.06 eV wider."]}, "run_times": {"this_calculation": ["Drawing of randomly displaced supercells: 2 s on 4 vCPUs (Intel Xeon).", "r²SCAN+U single point, 123 runs (spin-polarised): from 2.0 min (48 atoms, 2×2×2 k-mesh) to 71 min (80 atoms, 8 k-points) on 16 vCPUs, summing to 27 h.", "r²SCAN+U single point, 23 runs (80 atoms, spin-polarised): from 9.1 min to 34 min (both of those: 2×2×2 k-mesh) on 32 vCPUs, summing to 5.2 h.", "r²SCAN+U single point, with its SCF unconverged, 16 runs (spin-polarised): from 4.0 min (48 atoms, 2×2×2 k-mesh) to 13 min (80 atoms, 8 k-points) on 16 vCPUs (AMD EPYC), summing to 2.3 h.", "Together these used 628 vCPU-hours."]}}